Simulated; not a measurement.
{"formula": "Ni2V8O15", "space_group": "C2/c", "property": "Bader charges", "method": {"name": "r²SCAN+U (U = 2.4 eV on Ni and 1 eV on V), with Bader's analysis of the density", "program": "our DFT code", "known_error": "In our tests on over 100 crystals, our DFT code's and VASP's mean charges of an element differed by 0.01 e in the median, and by about 0.3 e at most, in perchlorates, where our DFT code's match a calculation with all the electrons."}, "notes": ["Sites are numbered by element in the order of the structure's list, and are given only where an element's atoms differ by 0.05 e or more.", "A Bader charge is not an oxidation state: in a salt it's usually smaller, and in an alloy it also counts how the atoms share the space.", "Our own script averages the atoms' charges, and gives any maximum of the density on a bond between two like atoms of a non-metal or metalloid to those atoms.", "Electrons between the atoms, as in an electride, count as an atom's unless the density has a maximum there.", "The remaining notes are on the crystal's structure and ground state.", "r²SCAN+U can choose the wrong magnetic order, or give one to a crystal that really has none."], "caution": "The crystal's structure or ground state is in some doubt; see the notes after the results.", "values": {"mean_charges_e": {"Ni": 1.32, "V": 2.02, "O": -1.25}, "charges_of_unlike_sites_e": {"V1": 2.05, "V2": 2.02, "V3": 2.01, "V4": 1.98}, "mean_basin_volumes_Å3": {"Ni": 8.7, "V": 7.6, "O": 11.4}}, "structure": {"cell": {"a": 9.661, "b": 5.001, "c": 20.657, "beta": 94.2}, "sites": [["Ni", "8f", 0.1601, 0.2416, 0.1302], ["V", "8f", 0.0379, 0.2632, 0.9715], ["V", "8f", 0.0606, 0.2579, 0.8301], ["V", "8f", 0.14, 0.2549, 0.2702], ["V", "8f", 0.243, 0.2544, 0.5714], ["O", "4e", 0, 0.9417, 0.25], ["O", "8f", 0.0288, 0.4073, 0.1898], ["O", "8f", 0.07, 0.1145, 0.6094], ["O", "8f", 0.1029, 0.4364, 0.0476], ["O", "8f", 0.1289, 0.0925, 0.4886], ["O", "8f", 0.1619, 0.4105, 0.9119], ["O", "8f", 0.1909, 0.0619, 0.3497], ["O", "8f", 0.2307, 0.4031, 0.7859]], "relaxed_in": "r²SCAN+U (U = 2.4 eV on Ni and 1 eV on V)", "starting_structure": "a calculated one from the Materials Project"}, "ground_state": {"method": "r²SCAN+U", "program": "our DFT code", "energy_above_hull_meV_per_atom": 19, "magnetic_order": "ferrimagnetic"}, "notes_on_the_results": {"notes": ["The remaining notes are on the crystal's structure and ground state.", "The lowest calculated mixture of competing phases rests on the fitted energy of Ni, with which that metal's compounds are usually off by 0.1 eV for each of its atoms, and seldom by over 0.3. Alloys and other metal-rich compounds of Ni are left out in r²SCAN+U, and one of them might lower the mixture.", "The crystal comes out as a metal with its U, which suits insulators: a U favours moments, and an order of charges or orbitals that would open a gap can be missed."]}, "run_times": {"this_property": ["Our DFT code, r²SCAN+U single point with Bader charges (50 atoms, 192 k-points, spin-polarised): 7.4 min on 16 vCPUs (AMD EPYC)."]}}